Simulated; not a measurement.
{"formula": "PuBr3F", "space_group": "P1", "property": "magnetic ground state among collinear orders", "method": {"name": "r²SCAN+rVV10", "program": "dft", "known_error": "On compounds of Ce, Yb and the actinides in our tests, it told rightly whether a magnet has a net moment or is an antiferromagnet in 29 of 41, and gave moments to 30 of 43 that have no magnetic order."}, "notes": ["The moments are spins alone, and a site's is that within a sphere whose radius is about 0.4 of its atom's shortest bond.", "A label such as Pu1 counts that element's sites, in the structure's order.", "The values with spin–orbit coupling rest on a further run, with no atom moved and the spins started along c. All the others leave it out. A small change in an actinide's spin doesn't show that the coupling matters little.", "A partly filled 5f shell has several states in r²SCAN, and a calculation can end in one that is up to 0.1 eV per atom above the lowest, with another gap and another ranking of the magnetic orders.", "The moments on plutonium are the spins alone, without the orbital moment, which opposes the spin and is usually as large or larger. The real moments on plutonium, and their order, may be quite different, or they may vanish.", "r²SCAN puts the filled 5f levels of plutonium too high and the empty ones too low, so the real gap may be much wider than r²SCAN's, as it was by 1.5 to 2 eV in our tests of three dioxides."], "caution": "Some of these results are doubtful; see the notes after them.", "values": {"magnetic_order": "ferromagnetic", "kind_of_order_is_decided_in_this_method": false, "net_moment_μB_per_formula_unit": 4.0, "magnetisation_T": 0.3, "site_moments_μB": {"Pu1": 3.69, "Pu2": 3.43, "Br1": -0.06, "Br2": -0.06, "Br3": -0.06, "Br4": -0.1, "Br5": -0.09, "Br6": -0.05}, "with_spin_orbit": {"sizes_of_spin_moments_μB": {"Pu": {"from": 3.27, "to": 3.5}}, "net_spin_moment_μB_per_formula_unit": 3.87}, "without_it_on_the_same_k_points": {"sizes_of_spin_moments_μB": {"Pu": {"from": 3.43, "to": 3.69}}, "net_spin_moment_μB_per_formula_unit": 4.0}, "list_of_orders": [{"order": "spins opposed in none of the Pu1–Pu2 pairs at 4.01 Å, all at 5.89 Å and all at 6.40 Å", "energy_meV_per_magnetic_atom": -0.2}, {"order": "spins opposed in none of the Pu1–Pu2 pairs at 4.01 Å, all at 5.89 Å and none at 6.40 Å", "energy_meV_per_magnetic_atom": -0.1}, {"order": "parallel spins", "energy_meV_per_magnetic_atom": 0}, {"order": "spins opposed in all of the Pu1–Pu2 pairs at 4.01 Å, all at 5.89 Å and none at 6.40 Å", "energy_meV_per_magnetic_atom": 0.3}]}, "structure": {"cell": {"a": 7.471, "b": 7.47, "c": 6.813, "alpha": 112.31, "beta": 92.28, "gamma": 115.48}, "sites": [["Pu", "1a", 0, 0, 0], ["Pu", "1a", 0.5195, 0.0656, 0.8185], ["Br", "1a", 0.1449, 0.7017, 0.8034], ["Br", "1a", 0.2193, 0.203, 0.7475], ["Br", "1a", 0.3981, 0.2459, 0.2515], ["Br", "1a", 0.3884, 0.8093, 0.3887], ["Br", "1a", 0.824, 0.7731, 0.22], ["Br", "1a", 0.8781, 0.3088, 0.2077], ["F", "1a", 0.7035, 0.8821, 0.7875], ["F", "1a", 0.7199, 0.3076, 0.7522]], "relaxed_in": "r²SCAN+rVV10", "starting_structure": "a calculated one from the Alexandria database"}, "ground_state": {"method": "r²SCAN+rVV10", "program": "dft", "energy_above_hull_meV_per_atom": 118}, "notes_on_the_results": {"notes": ["By their coarse meshes of k-points, the list's energies can be several meV off.", "The lowest orders that were compared lie within 1 meV per magnetic atom of each other, so in this method the crystal would order only below about 10 K, if at all, unless other pairs of spins couple more strongly.", "The crystal's relaxation moved far from the starting structure.", "The magnetic order is undecided, since the lowest states are too close to rank with confidence. One of them has opposed spins and no net moment, and the values are for another.", "No state is clearly lower than this one, of those found from 21 collinear starts. The list's distances and energies, per Pu, are from rougher runs with fewer k-points, on the structure relaxed from parallel spins. With the full k-points, and relaxed only where that promised a gain, the best other state lies 0.2 meV per Pu lower. That is so slight that parallel spins are shown by convention. The gap depends on the order: in r²SCAN+rVV10 and on the same k-points, another state, with opposed spins and no net moment, has a gap that is 0.09 eV wider. The list leaves out further states, from +0.4 up."]}}